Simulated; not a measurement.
{"formula": "Rb2SiS3", "space_group": "C2/m", "property": "phonon spectrum", "method": {"name": "harmonic phonons by finite displacements in r²SCAN+rVV10", "program": "The DFT code for the forces and phonopy 4.13 for the interpolation, with our own scripts for the force constants and sums", "known_error": "In our tests of r²SCAN on insulators without moments, the highest optical frequency at Γ, without any longitudinal shift, was typically 1.3% from the measured one (91 crystals) and the entropy at 298 K 1.2% (62), with nine in ten within about 6 and 4%, but one soft polar mode was 30% too low."}, "notes": ["The force constants are from frozen waves at 6 distinct wavevectors, on a superlattice that is at least 13 Å across.", "The LO–TO splitting is from Born charges and ε∞ found by perturbation theory with r²SCAN.", "The optical frequencies at Γ are without the shift of the longitudinal modes.", "The sums over the modes are given whether or not the crystal survives to each temperature, and leave out anharmonicity and thermal expansion.", "An instability between the calculated wavevectors could be missed, as could a weak one to a uniform strain.", "The Debye temperature is that of a Debye spectrum with the same mean frequency, and can lie far from the usual one, which rests on the sound waves.", "The dispersion's lines are in the reciprocal axes of the conventional cell, and run from Γ up to the wave that doubles the primitive cell. A point with * is interpolated, which is least sure for the lowest branches, and can make a real mode imaginary. At ζ = 0 the longitudinal modes have their shift for that direction.", "Wavevectors q are in the reciprocal axes of the conventional cell.", "The remaining notes are on the crystal's structure and ground state.", "The gap in r²SCAN+rVV10 is typically 20 to 30% too narrow, by our tests."], "values": {"has_imaginary_modes": false, "highest_frequency_cm-1": 626, "optical_frequencies_at_gamma_cm-1": [35, 55, 55, 58, 61, 64, 76, 79, 81, 84, 95, 98, 108, 116, 129, 134, 140, 167, 180, 192, 203, 223, 239, 243, 278, 349, 379, 396, 491, 491, 559, 589, 591], "highest_longitudinal_frequency_at_gamma_cm-1": 626, "frequencies_at_zone_boundary_cm-1": {"q = (0, 0, 1/2)": [27, 32, 32, 36, 51, 53, 54, 64, 66, 75, 85, 88, 89, 95, 100, 101, 102, 127, 138, 141, 166, 188, 193, 201, 226, 239, 244, 279, 349, 384, 396, 491, 530, 560, 593, 598], "q = (1, 0, 1/2)": [29, 32, 37, 46, 53, 55, 61, 62, 69, 73, 78, 85, 88, 88, 102, 109, 112, 130, 135, 140, 166, 180, 192, 201, 223, 239, 245, 279, 349, 379, 396, 490, 491, 566, 594, 619], "q = (1, 0, 0)": [29, 36, 45, 46, 48, 50, 54, 62, 63, 71, 81, 87, 88, 89, 104, 104, 110, 126, 138, 141, 166, 180, 193, 202, 225, 239, 244, 279, 349, 383, 396, 489, 505, 568, 598, 607], "q = (1/2, 1/2, 1/2)": [34, 48, 50, 54, 60, 67, 67, 71, 72, 78, 82, 84, 84, 89, 103, 104, 111, 126, 136, 142, 169, 180, 201, 203, 224, 242, 243, 275, 351, 379, 392, 496, 506, 548, 591, 600], "q = (1/2, 1/2, 0)": [41, 46, 47, 54, 57, 64, 67, 70, 74, 78, 78, 83, 87, 95, 104, 104, 107, 131, 135, 141, 167, 181, 200, 203, 224, 242, 243, 276, 351, 379, 392, 494, 511, 548, 593, 594]}, "dispersion_cm-1": {"(ζ, 0, 0)": {"ζ = 0": [0, 0, 0, 35, 55, 55, 58, 64, 65, 77, 79, 82, 84, 95, 98, 108, 123, 129, 140, 143, 167, 180, 192, 203, 227, 239, 244, 278, 349, 383, 396, 491, 522, 559, 589, 605], "ζ = 1/2*": [17, 30, 39, 44, 50, 52, 56, 57, 65, 76, 79, 84, 88, 91, 101, 106, 112, 131, 135, 141, 166, 183, 193, 202, 226, 239, 244, 276, 349, 384, 396, 490, 512, 564, 594, 606], "ζ = 1": [29, 36, 45, 46, 48, 50, 54, 62, 63, 71, 81, 87, 88, 89, 104, 104, 110, 126, 138, 141, 166, 180, 193, 202, 225, 239, 244, 279, 349, 383, 396, 489, 505, 568, 598, 607]}, "(0, ζ, 0)": {"ζ = 0": [0, 0, 0, 35, 55, 55, 59, 61, 64, 76, 79, 81, 84, 95, 108, 116, 128, 129, 134, 140, 167, 180, 196, 203, 223, 239, 243, 278, 349, 379, 396, 491, 506, 559, 589, 591], "ζ = 1/2*": [32, 38, 50, 57, 58, 64, 67, 74, 76, 79, 80, 81, 85, 88, 101, 111, 115, 128, 136, 140, 168, 180, 202, 205, 223, 241, 243, 274, 351, 380, 392, 492, 508, 551, 593, 593], "ζ = 1": [29, 36, 45, 46, 48, 50, 54, 62, 63, 71, 81, 87, 88, 89, 104, 104, 110, 126, 138, 141, 166, 180, 193, 202, 225, 239, 244, 279, 349, 383, 396, 489, 505, 568, 598, 607]}, "(0, 0, ζ)": {"ζ = 0": [0, 0, 0, 35, 55, 55, 58, 61, 64, 77, 79, 82, 84, 95, 98, 108, 129, 131, 135, 140, 167, 180, 192, 203, 230, 239, 243, 278, 349, 384, 396, 491, 531, 559, 589, 599], "ζ = 1/4*": [16, 21, 35, 41, 49, 54, 54, 57, 66, 76, 79, 85, 87, 95, 99, 105, 120, 128, 136, 141, 167, 184, 193, 202, 228, 239, 243, 279, 349, 384, 396, 491, 531, 559, 591, 599], "ζ = 1/2": [27, 32, 32, 36, 51, 53, 54, 64, 66, 75, 85, 88, 89, 95, 100, 101, 102, 127, 138, 141, 166, 188, 193, 201, 226, 239, 244, 279, 349, 384, 396, 491, 530, 560, 593, 598]}}, "density_of_states": {"bin_width_cm-1": 40, "percent_of_modes": [5, 25, 17, 8, 7, 8, 7, 0, 3, 6, 0, 0, 5, 2, 5, 1]}, "mean_frequency_cm-1": 201, "mean_frequency_by_element_cm-1": {"Rb": 72, "Si": 388, "S": 224}, "debye_temperature_of_the_mean_frequency_K": 385, "widest_gap_cm-1": 92, "branch_groups": [{"branches": 20, "range_cm-1": [0, 148], "kinetic_energy_percent": {"Rb": 59, "S": 35}}, {"branches": 1, "range_cm-1": [166, 169], "kinetic_energy_percent": {"S": 97}}, {"branches": 3, "range_cm-1": [179, 205], "kinetic_energy_percent": {"S": 85, "Si": 12}}, {"branches": 1, "range_cm-1": [223, 230], "kinetic_energy_percent": {"S": 92}}, {"branches": 2, "range_cm-1": [239, 245], "kinetic_energy_percent": {"S": 77, "Si": 22}}, {"branches": 1, "range_cm-1": [274, 281], "kinetic_energy_percent": {"S": 76, "Si": 24}}, {"branches": 1, "range_cm-1": [349, 351], "kinetic_energy_percent": {"Si": 54, "S": 46}}, {"branches": 1, "range_cm-1": [378, 385], "kinetic_energy_percent": {"S": 91}}, {"branches": 1, "range_cm-1": [392, 397], "kinetic_energy_percent": {"S": 98}}, {"branches": 3, "range_cm-1": [489, 568], "kinetic_energy_percent": {"Si": 62, "S": 38}}, {"branches": 2, "range_cm-1": [589, 626], "kinetic_energy_percent": {"Si": 65, "S": 35}}], "zero_point_energy_meV_per_atom": 37.3, "vibrational_free_energy_meV_per_atom": {"50 K": 36, "100 K": 31, "200 K": 8, "298 K": -24, "600 K": -165, "1000 K": -409}, "vibrational_entropy_J_per_K_mol_atoms": {"50 K": 6.4, "100 K": 15.0, "200 K": 27.4, "298 K": 35.9, "600 K": 52.2, "1000 K": 64.7}, "isochoric_heat_capacity_J_per_K_mol_atoms": {"50 K": 9.5, "100 K": 15.3, "200 K": 20.2, "298 K": 22.3, "600 K": 24.2, "1000 K": 24.7}, "isochoric_specific_heat_at_298_K_J_per_g_K": 0.453, "mean_on_site_force_constant_N_per_m": {"Rb": 30, "Si": 309, "S": 135}, "rms_displacement_along_one_axis_at_298_K_Å": {"Rb": 0.163, "Si": 0.122, "S": 0.151}, "rms_displacement_along_one_axis_at_0_K_Å": {"Rb": 0.056, "Si": 0.052, "S": 0.062}, "rms_displacement_by_axis_at_298_K_Å": {"Rb": {"a": 0.169, "b": 0.168, "c": 0.16}, "Si": {"a": 0.131, "b": 0.123, "c": 0.122}, "S": {"a": 0.16, "b": 0.154, "c": 0.147}}}, "structure": {"cell": {"a": 13.145, "b": 6.821, "c": 9.48, "beta": 124.97}, "sites": [["Rb", "4i", 0.0809, 0, 0.3615], ["Rb", "4i", 0.303, 0, 0.1868], ["Si", "4i", 0.3844, 0, 0.8207], ["S", "4g", 0, 0.2627, 0], ["S", "4i", 0.2106, 0, 0.7773], ["S", "4i", 0.389, 0, 0.6059]], "relaxed_in": "r²SCAN+rVV10", "starting_structure": "a measured one from the Crystallography Open Database"}, "ground_state": {"method": "r²SCAN+rVV10", "program": "dft", "energy_above_hull_meV_per_atom": 0, "magnetic_order": "none"}, "notes_on_the_results": {"notes": ["The zone's boundary is listed only where a wave doubles the cell. The softest mode there has 58% of its kinetic energy on Rb and 38% on S, and moves the atoms mostly along b. S moves furthest."]}, "run_times": {"this_property": ["r²SCAN+rVV10 single point (12 atoms, 4×4×4 k-mesh): 14 s on 4 vCPUs (AMD EPYC).", "r²SCAN+rVV10 single point, 96 runs: from 7 s (12 atoms, 4×4×4 k-mesh) to 20 s (24 atoms, 32 k-points) on 16 vCPUs (AMD EPYC), summing to 20 min.", "r²SCAN DFPT permittivity and Born charges with their ground state (12 atoms, 36 k-points, further k-points of its own for the field's response): 19 s on 16 vCPUs (AMD EPYC).", "phonopy, phonon spectrum and thermal properties from given force constants (12 atoms): 3 s on 4 vCPUs (AMD EPYC).", "phonopy, phonon density of states from given force constants (12 atoms): 2 s on 4 vCPUs (AMD EPYC).", "phonopy, phonon dispersion from given force constants (12 atoms): 1 s on 4 vCPUs (AMD EPYC).", "Together these used 5.6 vCPU-hours."]}}